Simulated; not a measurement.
{"formula": "C6H5K2NaO7", "space_group": "P-1", "property": "surface energy and band edges", "of": {"face": "(0 1 0)", "termination": "K, with 2 O at 0.59 Å beneath it as cut"}, "method": {"name": "r²SCAN+rVV10 on a slab, with HSE06 for the band edges that are marked so", "program": "dft", "known_error": "In our tests on ten faces, ionisation energies were on average 0.4 eV off in HSE06 and 0.8 in r²SCAN, and up to 1.1 and 1.7 too low (MgO), and seven faces' affinities 0.3 and 0.4 eV off on average, and up to 0.9 and 1.2; the surface energy is untested."}, "notes": ["The band edges are the crystal's own, and leave out the face's states in the gap.", "The slab is bare and stoichiometric. A learned potential (PET-OMat) chose its cut and starting positions, from which r²SCAN+rVV10 relaxed it, with its middle held. A reconstruction may have been missed.", "The remaining notes are on the crystal's structure and ground state.", "The gap in r²SCAN+rVV10 is typically 20 to 30% too narrow, by our tests."], "values": {"surface_energy_J_per_m2": 0.37, "ionisation_energy_eV": 4.91, "electron_affinity_eV": -0.04, "ionisation_energy_hse06_eV": 5.73, "electron_affinity_hse06_eV": -0.51, "filled_surface_states_above_valence_top_eV": 0.1, "tensile_surface_stress_averaged_over_directions_N_per_m": 0.0, "outer_atoms_move_out_from_slab_middle_A": {"K": -0.1}}, "structure": {"cell": {"a": 5.444, "b": 7.608, "c": 11.073, "alpha": 82.37, "beta": 88.73, "gamma": 83.83}, "sites": [["K", "2i", 0.2363, 0.4572, 0.1369], ["K", "2i", 0.2511, 0.635, 0.4129], ["Na", "2i", 0.2481, 0.1289, 0.4038], ["H", "2i", 0.0084, 0.8225, 0.8172], ["H", "2i", 0.0419, 0.1187, 0.8671], ["H", "2i", 0.2643, 0.0016, 0.9697], ["H", "2i", 0.2761, 0.7025, 0.8853], ["H", "2i", 0.3482, -0.0253, 0.192], ["C", "2i", 0.2041, 0.7845, 0.8023], ["C", "2i", 0.2392, 0.0775, 0.8785], ["C", "2i", 0.2374, 0.6733, 0.6962], ["C", "2i", 0.2709, 0.0563, 0.656], ["C", "2i", 0.3333, 0.9546, 0.7839], ["C", "2i", 0.3759, 0.2429, 0.8767], ["O", "2i", 0.0493, 0.0673, 0.6227], ["O", "2i", 0.0462, 0.6206, 0.6553], ["O", "2i", 0.2623, 0.3783, 0.9138], ["O", "2i", 0.3999, 0.7667, 0.1588], ["O", "2i", 0.4071, 0.0912, 0.2023], ["O", "2i", 0.4415, 0.1222, 0.5933], ["O", "2i", 0.452, 0.6426, 0.654]], "relaxed_in": "r²SCAN+rVV10", "starting_structure": "a measured one from the Crystallography Open Database", "slab": {"atoms": 126, "thickness_A": 22.5, "surface_cell": {"a": 5.44, "b": 11.07, "gamma": 91.3}}}, "ground_state": {"method": "r²SCAN+rVV10", "program": "dft", "energy_above_hull_meV_per_atom": 104, "magnetic_order": "none"}, "notes_on_the_results": {"notes": ["The cut breaks 16.6 K–O (2.65 to 3.13 Å) bonds per nm², besides 3.3 K–C (3.26 Å) contacts, for the two new faces together."]}, "run_times": {"this_property": ["The learned potential PET-OMat, first guess at the structure, which DFT may not use (42 atoms): 16 s on 4 vCPUs (Intel Xeon).", "The learned potential PET-OMat, screening and relaxations of candidate slabs, 3 runs (at most 128 atoms): from 4.2 min (1 face) to 18 min (12 faces) on 16 vCPUs, summing to 27 min.", "r²SCAN+rVV10 relaxation in a fixed cell, 5 runs (cell with vacuum): from 10 s (42 atoms, 9 k-points, 7 steps) to 56 s (126 atoms, 6 k-points, 8 steps) on 16 vCPUs, summing to 2.7 min.", "r²SCAN+rVV10 single point, 10 runs: from 8 s (42 atoms, 6 k-points, cell with vacuum) to 87 s (84 atoms, 8 k-points, cell with vacuum) on 16 vCPUs, summing to 4.3 min.", "r²SCAN+rVV10 single point with band energies, 4 runs: from 4 s (42 atoms, 18 k-points, bands at 1 k-point) to 78 s (126 atoms, 8 k-points, bands at 22 k-points, cell with vacuum) on 16 vCPUs, summing to 2.2 min.", "HSE06 single point with band energies (42 atoms, 18 k-points, bands at 4 k-points): 33 s on 16 vCPUs (AMD EPYC).", "HSE06 single point, 2 runs (6 k-points, cell with vacuum): 37 s (42 atoms) and 1.9 min (84 atoms) on 16 vCPUs (Intel Xeon).", "Together these used 10 vCPU-hours.", "These runs were for 3 cuts of its faces together."]}}